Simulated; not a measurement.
{"formula": "C12H16Br2CuN4O2", "space_group": "P-1", "property": "band gap", "method": {"name": "HSE06, without phonons or spin–orbit coupling", "program": "dft", "known_error": "In our tests on nine magnetic oxides of copper, HSE06's gap was always wider than the measured one, by 1.4 eV on average."}, "notes": ["Whether the gap is direct is judged in the zone of the magnetic cell, which is twice as large as the crystal's primitive cell and folds its bands.", "Excitations within a partly filled d shell can absorb light far below this gap.", "The remaining notes are on the crystal's structure and ground state.", "r²SCAN binds monovalent Cu in halides too weakly against divalent Cu and the metal, by 0.3 to 0.5 eV for each Cu atom in our tests against measurement. So it makes the real CuCl, CuBr and CuI unstable, and halides with less Cu too stable.", "r²SCAN+rVV10 can choose the wrong magnetic order, or give one to a crystal that really has none."], "values": {"band_gap_eV": 2.7, "gap_type": "direct", "least_direct_gap_eV": 2.7, "sizes_of_the_largest_moments_within_atomic_spheres_μB": {"Cu": 0.65}}, "structure": {"cell": {"a": 3.852, "b": 7.888, "c": 12.355, "alpha": 86.91, "beta": 84.45, "gamma": 85.05}, "sites": [["N", "2i", 0.007, 0.1653, 0.8702], ["N", "2i", 0.0628, 0.6044, 0.3063], ["H", "2i", 0.0805, 0.575, 0.7946], ["H", "2i", 0.0846, 0.6297, 0.5132], ["H", "2i", 0.1235, 1.0178, 0.2293], ["H", "2i", 0.1368, 0.3685, 0.9542], ["H", "2i", 0.2102, 0.8802, 0.6139], ["H", "2i", 0.359, 0.1286, 0.45], ["H", "2i", 0.5088, 0.703, 0.6413], ["H", "2i", 0.5182, 0.615, 0.4501], ["Cu", "1a", 0, 0, 0], ["C", "2i", 0.0316, 0.4425, 0.7886], ["C", "2i", 0.0646, 0.3301, 0.8773], ["C", "2i", 0.0768, 0.8855, 0.2237], ["C", "2i", 0.116, 0.7672, 0.3117], ["C", "2i", 0.309, 0.7021, 0.4866], ["C", "2i", 0.4241, 0.7953, 0.5781], ["O", "2i", 0.2137, 0.8273, 0.4021], ["Br", "2i", 0.4391, 0.806, 0.9044]], "relaxed_in": "r²SCAN+rVV10", "starting_structure": "a measured one from the Crystallography Open Database"}, "ground_state": {"method": "r²SCAN+rVV10", "program": "dft", "energy_above_hull_meV_per_atom": 252, "band_gap_eV": 1.2, "magnetic_order": "antiferromagnetic"}, "run_times": {"this_property": ["HSE06 single point with band energies (74 atoms, 12 k-points, bands at 6 k-points, spin-polarised): 47 s on 32 vCPUs (AMD EPYC)."]}}